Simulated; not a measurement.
{"formula": "CeAgGe", "space_group": "P6_3mc", "property": "lattice thermal conductivity", "of": {"temperature_K": 600}, "method": {"name": "the phonons' Boltzmann equation with three-phonon, four-phonon and isotope scattering but none by spins, and wave-like tunnelling between branches, on forces from r²SCAN", "program": "The DFT code, phono3py 4.13 and FourPhonon 1.3, with our own scripts for the force constants", "known_error": "In our test of r²SCAN near 300 K on 44 crystals that are bonded in three dimensions, it lay typically 13% above single crystals' measured values and 50% above polycrystals', and one in ten was off by a factor of 2. None of those was a metal or a magnet, or held hydrogen."}, "notes": ["The conductivity is a mean over directions, for the perfect lattice as it is at 0 K, whether or not that survives to this temperature.", "The force constants were fitted to the forces in 62 randomly displaced supercells, without the long-range forces of Born charges, for which the crystal's gap in r²SCAN is too narrow.", "The strongest bonds set the cubic forces' share, which says little of a loosely held atom.", "The carriers' medians are weighted by the heat that each mode carries, and that of the free path needn't be the product of the other two. These medians follow whichever modes still carry the heat, so more scattering can raise them.", "Branches are counted from the lowest at each wavevector.", "The phonons' mesh has 2,025 wavevectors, and a listed mode's share of the heat is that of all its equivalent wavevectors together. The modes nearest Γ also stand for the longer waves that the mesh misses, so their shares, and those of the lowest frequencies, depend on the mesh. The four-phonon rates are sampled at random, so the lifetime and share of a mode that is scattered mostly that way can be far off.", "Tunnelling between branches is in the conductivity, and is left out of the shares of the heat and of the medians.", "The heat capacity and the diffusivity too are the vibrations' alone.", "Wavevectors q are in the reciprocal axes of the conventional cell.", "The remaining notes are on the crystal's structure and ground state.", "r²SCAN leaves the 4f electron of trivalent Ce at the Fermi level, which can make an insulator a metal. A partly filled 4f shell has several states in r²SCAN, and a calculation can end in one that is up to 0.1 eV per atom above the lowest.", "In our tests on intermetallic compounds and pnictides of trivalent Ce, HSE06 closed so narrow a gap in about half, and widened it in most others. So the gap in r²SCAN can be too wide as well as too narrow, and the crystal may be a metal.", "r²SCAN can choose the wrong magnetic order, or give one to a crystal that really has none."], "structure": {"cell": {"a": 4.55, "c": 7.745}, "sites": [["Ce", "2a", 0, 0, 0], ["Ag", "2b", "1/3", "2/3", 0.2291], ["Ge", "2b", "1/3", "2/3", 0.7869]], "relaxed_in": "r²SCAN", "starting_structure": "a measured one from the Crystallography Open Database"}, "values": {"conductivity_W_per_m_K": 1.4, "conductivity_by_axis_W_per_m_K": {"a": 1.5, "b": 1.5, "c": 1.3}, "isotopically_pure_conductivity_W_per_m_K": 1.4, "conductivity_in_100_nm_grains_W_per_m_K": 1.1, "conductivity_by_axis_within_one_100_nm_grain_W_per_m_K": {"a": 1.1, "b": 1.1, "c": 1.0}, "frequency_below_which_heat_is_carried_in_100_nm_grains_cm-1": {"50%": 51, "90%": 106}, "percent_of_heat_by_the_lowest_three_branches_in_100_nm_grains": 64, "lattice_thermal_diffusivity_mm2_per_s": 0.79, "isochoric_heat_capacity_MJ_per_m3_K": 1.78, "heat_carriers": {"median_free_path_nm": 15, "median_speed_km_per_s": 2.1, "median_lifetime_ps": 5.6, "percent_of_heat_capacity_that_carries_half_the_heat": 0.85}, "frequency_below_which_heat_is_carried_cm-1": {"50%": 41, "90%": 102}, "percent_of_heat_by_frequency_cm-1": {"0 to 20": 19, "20 to 40": 30, "40 to 60": 19, "60 to 80": 14, "80 to 100": 8, "100 to 120": 8, "over 120": 3}, "percent_of_heat_by_branch": {"1": 21, "2": 20, "3": 30, "4": 7, "5": 5, "6": 3, "7 to 18": 14}, "modes_that_carry_the_most_heat": [{"branch": 3, "at": "q = (1/15, 0, 0)", "equivalent_wavevectors": 6, "frequency_cm-1": 25, "speed_km_per_s": 4.3, "lifetime_ps": 28, "percent_of_heat": 6.7}, {"branch": 3, "at": "q = (1/15, 0, 1/9)", "equivalent_wavevectors": 12, "frequency_cm-1": 31, "speed_km_per_s": 4.1, "lifetime_ps": 13, "percent_of_heat": 4.8}, {"branch": 1, "at": "q = (1/15, 0, 1/9)", "equivalent_wavevectors": 12, "frequency_cm-1": 15, "speed_km_per_s": 2.0, "lifetime_ps": 54, "percent_of_heat": 4.6}, {"branch": 1, "at": "q = (1/15, 0, 0)", "equivalent_wavevectors": 6, "frequency_cm-1": 14, "speed_km_per_s": 2.4, "lifetime_ps": 53, "percent_of_heat": 4.0}, {"branch": 3, "at": "q = (0, 0, 1/9)", "equivalent_wavevectors": 2, "frequency_cm-1": 16, "speed_km_per_s": 3.2, "lifetime_ps": 76, "percent_of_heat": 3.0}, {"branch": 2, "at": "q = (1/15, 0, 1/9)", "equivalent_wavevectors": 12, "frequency_cm-1": 18, "speed_km_per_s": 2.4, "lifetime_ps": 24, "percent_of_heat": 2.9}, {"branch": 2, "at": "q = (1/15, 0, 0)", "equivalent_wavevectors": 6, "frequency_cm-1": 14, "speed_km_per_s": 2.4, "lifetime_ps": 31, "percent_of_heat": 2.4}, {"branch": 3, "at": "q = (1/15, 0, 2/9)", "equivalent_wavevectors": 12, "frequency_cm-1": 42, "speed_km_per_s": 3.7, "lifetime_ps": 7.0, "percent_of_heat": 1.6}], "heat_capacity_weighted_anharmonic_linewidth_percent_of_frequency": 3.9, "cubic_forces_at_classical_thermal_displacements_percent_of_harmonic": 26, "four_phonon_percent_of_heat_carrying_phonons_scattering": 17, "tunnelling_percent_of_conductivity": 8}, "ground_state": {"method": "r²SCAN", "program": "dft", "energy_above_hull_meV_per_atom": 0, "magnetic_order": "antiferromagnetic"}, "notes_on_the_results": {"notes": ["The forces are those of the antiferromagnetic state that was calculated, at 0 K. Its spins then have less symmetry than the crystal, so the fit averages the force constants over their domains, and misses the harmonic forces by 1.6%. Heat that the spins carry is left out, and so is their scattering of phonons. That scattering would lower the lattice's part, above all where the spins are disordered. In our test at 300 K, MnF₂, MnO and MnTe, and NiO and Fe₂O₃ with a U, came out at 0.7 to 1.4 times their measured conductivities, but Cr₂O₃ at 3.4 times.", "The conductivity would be 21% higher without four-phonon scattering, and 1% lower in the relaxation-time approximation.", "Our own correction for the longest sound waves, which phono3py's mesh samples poorly, gives 12% of the conductivity.", "The grains' walls are taken to scatter every phonon. The conductivity in grains includes 0.12 W/(m K) of tunnelling, which was calculated again with the walls' scattering added to the modes' widths. The values by axis within one grain include tunnelling.", "Tunnelling isn't calculated again for the mean values without four-phonon scattering and with one isotope of each element, but is held at 0.12 W/(m K).", "By the fitted force constants, the lowest optical mode at Γ is 78 cm⁻¹, moving the atoms mostly along c, with 96% of its kinetic energy on Ag; and the lowest mode of the waves that double the cell, at M, is 33 cm⁻¹, with 62% of its kinetic energy on Ag and 31% on Ce. Under 40 cm⁻¹ the fit can be off by tens of cm⁻¹, and can hide a weak instability. A mode can be low because its atoms are heavy, so these shares needn't show which atom is held most loosely.", "In its harmonic spectrum, by frozen waves, a mode at Γ or on the zone's boundary is too soft, beside the calculation's noise, to be sure of its frequency or that it's real. Harmonic force constants are symmetric, but those from this crystal's frozen waves depart from that by up to 2.9 eV/Å², where under 0.01 is usual. So the waves' forces are unsound, perhaps because the electrons didn't keep one state as the atoms moved, and they don't show whether the crystal would distort. The same may have spoilt the numbers here."]}, "run_times": {"this_property": ["Drawing of randomly displaced supercells: 1 s on 4 vCPUs (AMD EPYC).", "r²SCAN single point, 66 runs (spin-polarised): from 71 s (36 atoms, 18 k-points) to 12 min (60 atoms, 24 k-points) on 16 vCPUs (AMD EPYC), summing to 3.5 h.", "phono3py and FourPhonon, phonon Boltzmann transport with three-phonon scattering and randomly sampled four-phonon processes, after a fit of force constants to given forces (6 atoms, 2,025 three-phonon q-points): 2.6 min on 16 vCPUs (AMD EPYC).", "Together these used 56 vCPU-hours."]}}